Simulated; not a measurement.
{"material": "amorphous Hf₇₇Nb₂₃ oxide", "family": "optical oxide films and glasses", "design": {"base": "Hf", "second": "Nb", "second_percent": 23, "third": null, "third_percent": 0, "fourth": null, "fourth_percent": 0}, "nominal_atomic_percent": {"Hf": 24.72, "Nb": 7.38, "O": 67.9}, "method": "One cell of this glass, which learned potentials quenched from the melt and DFT then relaxed. One cell's values scatter about the glass's. Springs kept the hot anions from pairing. So fast a quench leaves more disorder than a real glass has, and the composition may really crystallise or unmix. VASP then calculated the cells in r²SCAN+rVV10 at one k-point, without spin. A cell counts as relaxed if no force is over 0.15 eV/Å. A learned potential proposes how the ions follow a strain or a field, and directions in which it slides are pinned. That can leave one cell's modulus a fifth too high. The moduli are Voigt's averages, an upper bound. Neighbours are counted within 1.32 times the cation's usual distance to its three nearest anions, and their means are over the cations. The mean bond length averages each kind of bond's median. The formation energy is from the elements' crystals and molecules, whose runs had their own cutoff and k-meshes, with no correction. The electrons' responses are plain r²SCAN's. The spectrum is of independent electrons on a finer mesh, with the empty bands raised by HSE06's shift. Tauc's line is fitted where α is 30,000 to 200,000 per cm, and no gap is given where it ends well below the cells' lowest transitions. The index is at 633 nm, from ε∞ in a finite field, with that spectrum's dispersion.", "check_against_measurements": {"summary": "Against measurements on dense films and bulk glasses of oxides and oxynitrides, this method's mean error, and its root-mean-square error in a change, were: density 1% low and 5% (45 cases); Young's modulus 18% low and 21% (29 cases); index 1% high and 3% (34 cases); dielectric constant κ 3% low and 37% (76 cases); Tauc gap 13% low and 23% (31 cases, and 1 with no value). Over amorphous materials of all sorts, they were 1% high and 2% for 50 bond lengths, and 1% high and 13% for 53 coordination numbers. No formation energy or thermal conductivity was compared.", "properties": {"density": {"bar": "met", "least_change_taken_as_resolved": "12%"}, "Young's modulus": {"bar": "missed, with an error in a change of 21% (23% among films), against a bar of 11% and 64% for predicting no change", "least_change_taken_as_resolved": "26%"}, "refractive index": {"bar": "missed, with an error in a change of 4.1% among films, against a bar of 3.5% and 19% for predicting no change", "least_change_taken_as_resolved": "7%"}, "dielectric constant κ": {"bar": "missed, with an error in a change of 37% (45% among films), against a bar of 15% and 90% for predicting no change", "least_change_taken_as_resolved": "57%"}, "Tauc gap": {"bar": "missed, with an error in a change of 23%, against a bar of 9% and 39% for predicting no change", "least_change_taken_as_resolved": "26%"}, "mean bond length": {"bar": "missed, with an error in a change of 2.7% among films, against a bar of 2% and 22% for predicting no change", "least_change_taken_as_resolved": "4%"}, "mean coordination number": {"bar": "missed, with an error in a change of 13% (15% among films), against a bar of 10% and 69% for predicting no change", "least_change_taken_as_resolved": "17%"}}}, "atoms_in_the_cell": {"Hf": 25, "Nb": 8, "O": 70}, "density_g_per_cm3": 8.099, "youngs_modulus_gpa": 121.424, "mean_coordination": 6.242, "mean_bond_length_angstrom": 2.07, "formation_energy_ev_per_atom": -3.489, "bulk_modulus_gpa": 109.084, "shear_modulus_gpa": 46.187, "failures": [], "structure_from_the_learned_potential": {"cubic_cell_side_angstrom": 10.919, "positions_angstrom": {"Hf": [[7.437, 4.589, 7.376], [2.357, 2.821, 0.558], [4.859, 6.34, 2.986], [3.254, 1.442, 3.366], [10.223, 6.889, 8.892], [8.976, 9.921, 5.484], [5.459, 2.978, 1.742], [10.749, 5.638, 5.879], [9.892, 10.288, 10.269], [7.562, 7.615, 3.804], [1.642, 10.234, 1.348], [1.973, 5.023, 8.797], [7.228, 7.843, 7.771], [10.395, 1.609, 2.605], [5.014, 4.782, 10.223], [9.159, 2.313, 5.797], [1.373, 8.328, 6.238], [1.83, 6.703, 0.818], [4.182, 6.73, 6.903], [5.923, 1.593, 5.359], [10.375, 2.513, 8.914], [10.599, 7.415, 3.086], [7.948, 4.34, 3.99], [4.131, 9.584, 4.491], [7.101, 2.008, 9.362]], "Nb": [[5.625, 10.453, 7.881], [9.772, 4.644, 0.839], [4.486, 10.856, 0.065], [1.962, 10.56, 9.002], [1.024, 0.633, 5.925], [2.897, 3.972, 5.474], [7.622, 10.475, 1.935], [7.55, 7.225, 0.371]], "O": [[6.777, 5.701, 10.662], [7.407, 9.919, 7.586], [5.388, 8.109, 4.029], [9.511, 8.722, 9.066], [2.137, 6.376, 7.078], [6.213, 3.87, 8.788], [8.439, 1.186, 2.098], [1.956, 8.989, 8.064], [7.926, 8.178, 5.79], [10.783, 2.073, 6.913], [2.046, 10.101, 5.255], [2.969, 10.252, 2.961], [3.95, 10.567, 9.015], [9.375, 6.409, 10.782], [0.31, 5.806, 1.717], [4.249, 1.291, 1.445], [6.305, 7.387, 1.836], [0.929, 9.548, 10.396], [10.586, 7.367, 6.938], [4.137, 3.008, 10.543], [8.882, 1.124, 9.811], [4.205, 2.628, 4.979], [1.542, 1.31, 2.182], [10.583, 10.89, 1.293], [5.054, 0.496, 3.859], [5.249, 8.43, 7.653], [1.865, 1.925, 4.819], [4.004, 5.847, 8.844], [4.888, 10.661, 6.126], [8.426, 6.186, 8.153], [8.405, 9.475, 0.585], [8.365, 4.523, 1.953], [9.081, 4.444, 5.973], [7.867, 0.78, 5.524], [2.482, 0.736, 10.754], [3.978, 5.502, 5.03], [6.119, 0.241, 9.785], [3.502, 9.384, 0.454], [10.719, 10.023, 6.516], [6.515, 2.879, 3.393], [6.932, 8.126, 9.79], [7.031, 3.349, 5.727], [8.744, 7.45, 2.15], [9.493, 3.004, 3.9], [0.247, 0.651, 9.185], [5.14, 4.932, 1.488], [3.389, 8.145, 5.737], [3.225, 6.916, 2.163], [0.05, 3.176, 1.367], [2.091, 0.798, 7.463], [9.318, 6.135, 4.242], [8.49, 2.778, 7.881], [10.31, 0.768, 4.595], [6.173, 6.133, 6.946], [9.361, 3.787, 10.186], [3.303, 3.27, 2.439], [6.029, 1.426, 7.514], [6.631, 5.828, 4.027], [0.051, 4.923, 7.964], [0.969, 8.359, 1.814], [7.561, 9.731, 3.64], [1.242, 3.225, 9.695], [2.917, 3.842, 7.268], [6.669, 2.692, 0.247], [0.878, 7.049, 4.673], [5.903, 10.369, 1.334], [1.128, 6.671, 9.782], [2.646, 4.964, 0.042], [9.914, 8.971, 4.056], [1.141, 4.38, 5.051]]}}, "structure_relaxed_by_dft": {"cubic_cell_side_angstrom": 10.905, "positions_angstrom": {"Hf": [[7.414, 4.58, 7.366], [2.363, 2.822, 0.571], [4.833, 6.303, 3.006], [3.263, 1.44, 3.372], [10.198, 6.87, 8.881], [8.953, 9.904, 5.486], [5.468, 2.967, 1.732], [10.729, 5.637, 5.866], [9.888, 10.283, 10.256], [7.547, 7.587, 3.812], [1.639, 10.237, 1.357], [1.972, 5.011, 8.782], [7.209, 7.824, 7.756], [10.396, 1.624, 2.62], [5.003, 4.794, 10.218], [9.147, 2.319, 5.801], [1.36, 8.324, 6.215], [1.831, 6.72, 0.797], [4.166, 6.721, 6.882], [5.923, 1.58, 5.352], [10.372, 2.516, 8.901], [10.587, 7.408, 3.075], [7.933, 4.323, 3.985], [4.129, 9.562, 4.48], [7.097, 2.007, 9.342]], "Nb": [[5.611, 10.434, 7.872], [9.749, 4.654, 0.836], [4.485, 10.839, 0.078], [1.966, 10.54, 8.99], [1.021, 0.635, 5.931], [2.873, 3.944, 5.457], [7.624, 10.456, 1.954], [7.529, 7.254, 0.379]], "O": [[6.753, 5.725, 10.64], [7.401, 9.902, 7.559], [5.381, 8.078, 4.036], [9.505, 8.709, 9.057], [2.123, 6.356, 7.051], [6.203, 3.862, 8.79], [8.44, 1.177, 2.122], [1.957, 8.974, 8.041], [7.929, 8.144, 5.787], [10.782, 2.081, 6.91], [2.048, 10.103, 5.237], [2.967, 10.236, 2.948], [3.95, 10.541, 9.015], [9.349, 6.411, 10.768], [0.31, 5.813, 1.694], [4.23, 1.294, 1.458], [6.286, 7.382, 1.841], [0.938, 9.532, 10.385], [10.57, 7.362, 6.931], [4.151, 2.999, 10.548], [8.883, 1.125, 9.794], [4.21, 2.617, 4.976], [1.543, 1.317, 2.197], [10.572, 10.891, 1.287], [5.06, 0.479, 3.848], [5.23, 8.422, 7.623], [1.871, 1.947, 4.831], [3.986, 5.845, 8.828], [4.875, 10.647, 6.115], [8.409, 6.169, 8.134], [8.398, 9.459, 0.584], [8.334, 4.531, 1.947], [9.059, 4.445, 5.965], [7.861, 0.777, 5.511], [2.482, 0.734, 10.749], [3.966, 5.48, 5.002], [6.114, 0.247, 9.769], [3.503, 9.359, 0.444], [10.711, 10.024, 6.513], [6.509, 2.856, 3.391], [6.901, 8.146, 9.765], [7.036, 3.327, 5.718], [8.727, 7.455, 2.149], [9.488, 3.008, 3.894], [0.259, 0.649, 9.169], [5.147, 4.921, 1.498], [3.37, 8.13, 5.717], [3.22, 6.909, 2.157], [0.041, 3.185, 1.373], [2.112, 0.797, 7.457], [9.304, 6.13, 4.228], [8.487, 2.776, 7.868], [10.306, 0.778, 4.596], [6.149, 6.115, 6.936], [9.348, 3.791, 10.168], [3.307, 3.274, 2.45], [6.026, 1.42, 7.5], [6.617, 5.802, 4.017], [0.046, 4.904, 7.951], [0.966, 8.356, 1.804], [7.557, 9.708, 3.659], [1.247, 3.221, 9.694], [2.914, 3.83, 7.254], [6.689, 2.67, 0.253], [0.877, 7.037, 4.659], [5.903, 10.38, 1.337], [1.119, 6.652, 9.756], [2.657, 4.964, 0.039], [9.919, 8.971, 4.059], [1.117, 4.369, 5.029]]}}, "run_times": ["melt and quench on the learned potential PET-MAD-S 1.6 (with VASP's single points, to correct its pressure), 6 runs (96 to 103 atoms): 5,069 to 9,821 s each on 4 vCPUs (AMD EPYC).", "r²SCAN+rVV10 relaxation in VASP, 6 runs (96 to 103 atoms): 296 to 638 s each on 16 vCPUs (AMD EPYC, Intel Xeon).", "r²SCAN response to a field in VASP, 4 runs (96 to 103 atoms): 1,097 to 3,653 s each on 16 vCPUs (AMD EPYC, Intel Xeon).", "r²SCAN+rVV10 force constants in VASP, 4 runs (96 to 103 atoms): 542 to 704 s each on 16 vCPUs (AMD EPYC, Intel Xeon).", "r²SCAN+rVV10 elastic constants in VASP, 6 runs (96 to 103 atoms): 696 to 3,029 s each on 16 vCPUs (AMD EPYC, Intel Xeon).", "HSE06 levels in VASP, 4 runs (96 to 103 atoms): 191 to 381 s each on 16 vCPUs (AMD EPYC, Intel Xeon).", "r²SCAN optical spectrum in VASP, 4 runs (96 to 103 atoms): 609 to 1,246 s each on 16 vCPUs (AMD EPYC, Intel Xeon)."]}